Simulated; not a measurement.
{"formula": "MgNb2S4", "space_group": "Pnnm", "property": "quasiparticle band gap", "method": {"name": "G₀W₀ from r²SCAN, without phonons or spin–orbit coupling, but for the values that name the coupling", "program": "dft", "known_error": "In our tests on nine chalcogenides, nitrides and silicides of early transition metals, G₀W₀ from r²SCAN missed the measured gap by 0.15 eV on average, and was usually too wide."}, "notes": ["For the gap with spin–orbit coupling, each band edge is moved as the coupling moves it in r²SCAN.", "The DFT code gives the quasiparticle levels, and our own scripts extrapolate them in plane waves and k-points and interpolate them onto a denser mesh of k-points.", "Coordinates of k are in the reciprocal axes of the conventional cell."], "values": {"band_gap_eV": 0.97, "gap_type": "indirect", "valence_top_at": "Γ", "conduction_bottom_at": "near k = (0.5, 0, 0.15)", "least_direct_gap_eV": 1.43, "least_direct_gap_at": "near k = (0, 0, 0.33)", "numerical_error_eV": 0.06, "quasiparticle_weight_at_valence_top": 0.75, "quasiparticle_weight_at_conduction_bottom": 0.76, "gap_between_the_same_states_in_r²SCAN_eV": 0.62, "gap_between_the_same_states_with_bare_exchange_eV": 4.7, "band_gap_with_spin_orbit_eV": 0.96, "least_direct_gap_with_spin_orbit_eV": 1.38}, "structure": {"cell": {"a": 5.802, "b": 12.895, "c": 3.386}, "sites": [["Mg", "2a", 0, 0, 0], ["Nb", "4g", 0.0077, 0.2519, 0], ["S", "4g", 0.3273, 0.8714, 0], ["S", "4g", 0.3261, 0.6275, 0]], "relaxed_in": "r²SCAN", "starting_structure": "a guess, made by putting other elements into another crystal's structure, and relaxing or resizing it with learned potentials"}, "ground_state": {"method": "r²SCAN", "program": "dft", "energy_above_hull_meV_per_atom": 0, "band_gap_eV": 0.62, "magnetic_order": "none"}, "notes_on_the_results": {"notes": ["On 56 k-points, with the screening and the empty bands cut off at 100 eV, G₀W₀'s gap is an unconverged 0.86 eV. Extrapolating the mesh, from 24 and 56 points, changes that by +0.01 eV. Extrapolating the basis, by runs with harder PAW files and cutoffs of up to 260 eV on a coarser mesh, and by a remainder that is fitted to higher cutoffs in small cells, changes it by +0.11 eV. The numerical error is about ±0.06 eV, mostly from the basis.", "Spin–orbit coupling changes r²SCAN's gap by under 0.02 eV."]}, "run_times": {"this_property": ["G₀W₀@r²SCAN quasiparticle energies with their ground state, 4 runs (14 atoms): from 22 s (6 k-points, 635 bands, 100 eV screening cutoff) to 81 s (6 k-points, 1,279 bands, 165 eV screening cutoff) on 4 vCPUs, summing to 3.4 min.", "G₀W₀@r²SCAN quasiparticle energies with their ground state, 2 runs (14 atoms): 49 s (56 k-points, 635 bands, 100 eV screening cutoff) and 77 s (6 k-points, 2,472 bands, 260 eV screening cutoff) on 16 vCPUs (AMD EPYC).", "r²SCAN single point with band energies, 2 runs (14 atoms, 100 k-points): 12 s (bands at 2 k-points) and 23 s (bands at 24 k-points) on 4 vCPUs.", "r²SCAN+SOC single point with band energies (14 atoms, 64 k-points, with a search for the band edges over many further k-points): 13 s on 16 vCPUs (AMD EPYC).", "Together these used 53 vCPU-minutes."]}}